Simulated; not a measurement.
{"formula": "V(C4O4)F·2H2O", "space_group": "P2_1/c", "property": "a calculation that gave no result", "of": {"calculation": "magnetocrystalline anisotropy", "settings": {"functional": "r2SCAN", "self-consistent": false}}, "method": {"name": "magnetocrystalline anisotropy, for the crystal as relaxed in r²SCAN+U+rVV10 (U = 1 eV on V)", "program": "dft"}, "notes": ["The remaining notes are on the crystal's structure and ground state.", "In our tests on oxides, the gap in r²SCAN with a U missed measured ones by 0.5 eV on average, and was about as often too wide as too narrow.", "r²SCAN+U+rVV10 can choose the wrong magnetic order, or give one to a crystal that really has none."], "structure": {"cell": {"a": 3.851, "b": 10.962, "c": 7.758, "beta": 103.7}, "sites": [["V", "2a", 0, 0, 0], ["H", "4e", 0.1341, 0.2326, 0.9864], ["H", "4e", 0.2139, 0.7016, 0.6849], ["C", "4e", 0.3269, 0.028, 0.3845], ["C", "4e", 0.4718, 0.0842, 0.5573], ["O", "4e", 0.0338, 0.6704, 0.5822], ["O", "4e", 0.1121, 0.067, 0.248], ["O", "4e", 0.434, 0.1862, 0.6223], ["F", "2b", 0.5, 0, 0]], "relaxed_in": "r²SCAN+U+rVV10 (U = 1 eV on V)", "starting_structure": "a measured one from the Crystallography Open Database"}, "ground_state": {"method": "r²SCAN+U+rVV10", "program": "dft", "energy_above_hull_meV_per_atom": 180, "magnetic_order": "antiferromagnetic"}, "notes_on_the_results": {"notes": ["The anisotropy is not settled, since the spins' response to spin–orbit coupling comes out unstable. An unstable response may be the method's fault, or the calculated collinear order may be no minimum."]}, "run_times": {"this_calculation": ["r²SCAN single point with force-theorem magnetic anisotropy, stopped by an error, 3 runs (64 atoms, 20 k-points, spin-polarised): 2.3 to 4.5 min each on 16 vCPUs (AMD EPYC), summing to 9.2 min."]}}